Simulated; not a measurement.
{"formula": "Pd5CuAu6", "space_group": "Cmmm", "property": "relaxed structure and formation energy", "method": {"name": "r²SCAN", "program": "dft", "known_error": "On alloys and other crystals with few anions or none in our tests, it missed measured formation enthalpies by 0.05 eV per atom and volumes by 1.5% on average. Its competing phases and elements may have used any of our builds. Put on one zero, their energies agreed within 0.13 meV per atom in nine of ten, but about one magnetic run in fifty ended in another state."}, "notes": ["A learned potential took the relaxation's first steps, and DFT finished it. No distortion of lower symmetry was looked for, except any that an order of spins or orbitals brings, so the crystal may be unstable against one.", "The values with spin–orbit coupling rest on a further run, with no atom moved. All the others leave it out.", "The hull is built from a list of measured and predicted phases of these elements, in the same method. Most of those were relaxed by a learned potential and then loosely by DFT, which in a few left the potential's cell as it was.", "In our tests the cohesive energies of 22 transition metals missed by 0.4 eV per atom on average, and a compound carries its elements' errors in proportion.", "The states at the Fermi level are averaged over about 0.1 eV.", "A label such as Pd1 counts that element's sites, in the structure's order.", "The formation energy is relative to fcc Pd (ferromagnetic in r²SCAN, unlike the real metal; the moments lower that metal by about 10 meV per Pd atom), fcc Cu and fcc Au."], "structure": {"cell": {"a": 4.495, "b": 13.486, "c": 6.346}, "sites": [["Pd", "2a", 0, 0, 0], ["Pd", "4i", 0, 0.3326, 0], ["Pd", "4j", 0, 0.3301, 0.5], ["Cu", "2d", 0, 0, 0.5], ["Au", "4l", 0, 0.5, 0.2602], ["Au", "8n", 0, 0.1623, 0.2537]], "relaxed_in": "r²SCAN", "before_relaxation": {"source": "a calculated one from the Alexandria database", "space_group": "Cmmm", "cell": {"a": 4.536, "b": 13.644, "c": 6.44}, "sites": [["Pd", "2a", 0, 0, 0], ["Pd", "4i", 0, 0.3328, 0], ["Pd", "4j", 0, 0.3303, 0.5], ["Cu", "2d", 0, 0, 0.5], ["Au", "4l", 0, 0.5, 0.2599], ["Au", "8n", 0, 0.1627, 0.2534]]}}, "values": {"formation_energy_eV_per_atom": -0.092, "energy_above_hull_meV_per_atom": 26, "cohesive_energy_eV_per_atom": 3.84, "band_gap_eV": 0.0, "states_at_fermi_level_per_eV_per_atom": 0.29, "unenhanced_sommerfeld_coefficient_mJ_per_K2_per_mol_of_atoms": 0.69, "density_g_per_cm3": 15.35, "volume_Å3_per_atom": 16.03, "magnetic_order": "none", "formation_energy_with_spin_orbit_eV_per_atom": -0.097, "band_gap_with_spin_orbit_eV": 0.0, "states_at_fermi_level_with_spin_orbit_per_eV_per_atom": 0.32, "dimensions_of_bonding": 3, "is_polar": false, "nearest_neighbours_Å": {"Cu–Au": 2.69, "Pd–Au": 2.72}, "neighbours": {"Pd1": "8 Au (4 at 2.72 and 4 at 2.79 Å), 2 Cu at 3.17 Å and 4 Pd at 3.19 Å", "Pd2": "8 Au (4 at 2.77 and 4 at 2.80 Å) and 6 Pd (2 at 3.16, 2 at 3.17 and 2 at 3.19 Å)", "Pd3": "8 Au (4 at 2.74 and 4 at 2.75 Å), 4 Pd (2 at 3.12 and 2 at 3.17 Å) and 2 Cu at 3.21 Å", "Cu": "8 Au (4 at 2.69 and 4 at 2.71 Å) and 6 Pd (2 at 3.17 and 4 at 3.21 Å)", "Au1": "2 Cu at 2.71 Å, 6 Pd (2 at 2.75, 2 at 2.79 and 2 at 2.80 Å) and 5 Au (1 at 3.04 and 4 at 3.14 Å)", "Au2": "1 Cu at 2.69 Å, 7 Pd at 2.72 to 2.80 Å and 6 Au at 3.13 to 3.26 Å"}, "lowest_mixture_of_other_formulas": [{"formula": "PdAu", "space_group": "I4_1/amd", "share_of_atoms": 0.361, "formation_energy_eV_per_atom": -0.111, "structure_is_from": "our own calculations"}, {"formula": "Pd3Cu2Au3", "space_group": "Immm", "share_of_atoms": 0.333, "formation_energy_eV_per_atom": -0.138, "structure_is_from": "OQMD"}, {"formula": "Pd4Au7", "space_group": "P-1", "share_of_atoms": 0.306, "formation_energy_eV_per_atom": -0.107, "structure_is_by_analogy": true}], "energy_above_that_mixture_meV_per_atom": 26}, "notes_on_the_results": {"notes": ["Another structure of this formula, one from Alexandria in space group Immm, lies 9 meV per atom below the crystal. That structure has a formation energy of −0.101 eV per atom and 15.9 Å³ per atom, and is listed with 12 atoms in its primitive cell. On its own mesh of k-points, that structure's gap is zero in r²SCAN.", "No lower state came from starting with parallel spins."]}, "run_times": {"relaxation_and_ground_state": ["The learned potential PET-MAD, first guess at the structure, which DFT may not use (12 atoms): 8 s on 4 vCPUs (AMD EPYC).", "r²SCAN single point, 4 runs (12 atoms): from 18 s (162 k-points, light settings) to 52 s (162 k-points, spin-polarised, light settings) on 4 vCPUs (Intel Xeon), summing to 2.2 min.", "r²SCAN single point (12 atoms, 480 k-points): 9 s on 16 vCPUs (AMD EPYC).", "r²SCAN relaxation (12 atoms, 192 k-points, 6 steps): 13 s on 16 vCPUs (Intel Xeon).", "r²SCAN single point with band energies (12 atoms, 216 k-points, bands at 214 k-points): 40 s on 16 vCPUs (Intel Xeon).", "r²SCAN single point with density of states (12 atoms, 135 k-points, 1,080-point k-mesh for the density of states): 13 s on 16 vCPUs (Intel Xeon).", "r²SCAN+SOC single point with density of states (12 atoms, 135 k-points, 1,080-point k-mesh for the density of states): 67 s on 16 vCPUs (Intel Xeon).", "Together these used 47 vCPU-minutes."]}}